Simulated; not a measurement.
{"formula": "LaPd6Si6", "space_group": "Ibam", "property": "electric field gradients and quadrupole couplings", "method": {"name": "r²SCAN", "program": "our DFT code", "known_error": "In our tests on 74 crystals, 83 quadrupole couplings of various elements lay typically 10% from the measured ones, and within 25% four times in five, though small ones can be far off."}, "notes": ["The gradients are for atoms at rest. Vzz is the tensor's principal value of largest size. A coupling is the size of eQVzz/h, for the isotope's tabulated quadrupole moment Q (Stone, IAEA, INDC(NDS)-0833, 2021). A site's number counts its element's sites in the structure's order."], "caution": "Some of these results are doubtful; see the notes after them.", "values": {"sites": {"La": {"Vzz_1e21_V_per_m2": 4.93, "asymmetry": 0.83, "Vzz_axis": "along c", "isotope": "139La", "quadrupole_coupling_size_MHz": 24.6, "highest_NQR_line_MHz": 4.87}, "Pd1": {"Vzz_1e21_V_per_m2": 4.02, "asymmetry": 0.6, "isotope": "105Pd", "quadrupole_coupling_size_MHz": 64.1, "highest_NQR_line_MHz": 18.1}, "Pd2": {"Vzz_1e21_V_per_m2": -3.32, "asymmetry": 0.77, "isotope": "105Pd", "quadrupole_coupling_size_MHz": 53.0, "highest_NQR_line_MHz": 14.6}, "Si1": {"Vzz_1e21_V_per_m2": -1.93, "asymmetry": 0.83}, "Si2": {"Vzz_1e21_V_per_m2": -1.56, "asymmetry": 0.51}}}, "structure": {"cell": {"a": 8.144, "b": 8.293, "c": 12.053}, "sites": [["La", "4a", 0, 0, 0.25], ["Pd", "8j", 0.1785, 0.032, 0], ["Pd", "16k", 0.1367, 0.3598, 0.3214], ["Si", "8j", 0.0599, 0.7666, 0], ["Si", "16k", 0.165, 0.3408, 0.1174]], "relaxed_in": "r²SCAN", "starting_structure": "a guess, made by putting other elements into another crystal's structure, and relaxing or resizing it with learned potentials"}, "ground_state": {"method": "r²SCAN", "program": "our DFT code", "energy_above_hull_meV_per_atom": 0, "magnetic_order": "none"}, "notes_on_the_results": {"notes": ["The gradient at Pd1 and Pd2 is what is left of large parts that cancel. In our repeats of gradients over 0.3 × 10²¹ V/m² that passed our other checks, our DFT code's and VASP's sizes differed by over a quarter at 3 of 36 sites of Pd and 12 of 55 of Pt.", "At Pd1, Pd2, Si1 and Si2, a coarser mesh of k-points may change the gradient by up to a quarter, or by 0.04 × 10²¹ V/m² where it is small.", "Where the asymmetry is near 1, Vzz's sign and axis say little."]}, "run_times": {"this_property": ["Our DFT code, r²SCAN single point with electric field gradients, 2 runs (26 atoms): 32 s (5×5×5 k-mesh) and 41 s (245 k-points) on 16 vCPUs (Intel Xeon)."]}}